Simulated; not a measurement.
{"property": "migration barrier, by several methods", "host": "GaN", "host_structure": "wurtzite", "defect": "interstitial Fe", "charge": 2, "unpaired_electrons": 4, "definition": "The highest point of the lowest path that was found on which the guest can travel without end in at least one direction, counted from the defect's lowest form (a form is a relaxed local minimum), at a fixed charge and spin. As for diffusion in equilibrium, the path needn't pass through that form, though a guest that starts there has to get out of it first. The guest may take a host atom's site while that atom stays beside it (within 3.3 Å for the lowest form, unless the path has a lower one, and about 4.7 Å on the way, or 0.3 Å more in the larger cell). It leaves out the energy to form the defect, and any trapping at others. That path is r²SCAN's, for travel within the (0 0 1) plane. A rough first look in r²SCAN tried the charges +3, +2, +1 and 0. This one was taken as the lowest of those over part of the gap. It needn't be the stable one at a given Fermi level.", "in_every_method": "The structures are r²SCAN's, in fixed supercells on the host's r²SCAN lattice, and the other methods' values are at those. A method shares the doubts of those that it builds on. There is no zero-point, thermal or spin–orbit term, and the two functionals have no added dispersion term. The number of unpaired electrons is held. A charged cell has a uniform background, and no correction, which would nearly cancel in a barrier.", "check_against_measurements": "Only the two functionals were set against measurements of anything like this defect. The search can miss a lower form or path, which no later method would mend, and a measured barrier can include trapping or be along a harder direction.", "methods": [{"method": "r²SCAN", "program": "dft", "how": "Plane-wave PAW DFT, on the host's r²SCAN lattice, with the supercell fixed and all atoms free. Forms were relaxed from many starts and joined by climbing-image elastic bands, in r²SCAN at 420 eV, in 96 sites with one mean-value k-point. The search then went on from its low forms and hops in 300 sites with one mean-value k-point. In all it took 63 relaxations and 28 bands in r²SCAN. r²SCAN's barrier is from single points on the deciding structures, at 520 eV with 2×2×2 k-points. Those runs were made earlier, and aren't among the times below.", "known_error": "It missed 10 loosely measured barriers of interstitials, most in nitrides, by 0.43 eV on average (at worst 1.15 too low).", "barrier_eV": 0.98}, {"method": "HSE06", "program": "dft", "how": "r²SCAN's value, plus the change from r²SCAN to HSE06 in self-consistent single points, in 96 sites at 520 eV with one mean-value k-point.", "known_error": "With its own structures it did about as well as r²SCAN on those.", "barrier_eV": 0.98}, {"method": "RPA+ on r²SCAN's orbitals", "program": "dft", "how": "r²SCAN's value, plus the change from r²SCAN to exact exchange with random-phase correlation and a local short-range correction, evaluated once on r²SCAN's orbitals. That is for the whole cell of 96 sites at 500 eV, without the cores' correlation, at the one k-point (½, ½, 0).", "known_error": "It wasn't checked on this sort of defect, and was no nearer than r²SCAN to other guests' measured barriers. Another k-point moved its change by up to 0.24 eV in a test with a small gap, and by 0.03 or less in four others.", "barrier_eV": 1.07, "each_run_with_its_scf": ["42.0 minutes on 32 vCPUs, with 38 GiB", "42.5 minutes on 32 vCPUs, with 38 GiB"]}, {"method": "RPA+ on HSE06's orbitals", "program": "dft", "how": "HSE06's value, plus the change from HSE06 to exact exchange with random-phase correlation and a local short-range correction, evaluated once on HSE06's orbitals. That is for the whole cell of 96 sites at 500 eV, without the cores' correlation, at the one k-point (½, ½, 0).", "known_error": "It wasn't checked on this sort of defect, and was no nearer than r²SCAN to other guests' measured barriers. Other k-points moved its change by up to 0.05 eV in five hops in Si and Ge.", "barrier_eV": 1.06, "each_run_with_its_scf": ["69.7 minutes on 60 vCPUs, with 50 GiB", "68.9 minutes on 60 vCPUs, with 50 GiB"]}, {"method": "CCSD(T) embedded in RPA+", "program": "dft", "how": "The value in RPA+ on HSE06's orbitals, plus the change when coupled cluster with singles, doubles and perturbative triples replaces it for a region around the defect, in the same cell and at the same k-point. It keeps about 8 to 11 virtual natural orbitals for each occupied one, with an MP2 correction for more. The rest of the crystal stays in RPA+.", "known_error": "It wasn't checked on this sort of defect, and was no nearer than r²SCAN to other guests' measured barriers. A larger region or more virtual orbitals moved it by up to 0.03 eV in five simple closed-shell hops.", "why_null": "It wasn't run, since a region of whole shells, with all the nearest neighbours of the atoms that change, would have over about 33 occupied orbitals, the limit that was set for these machines' memory.", "barrier_eV": null}], "structures": {"about": "r²SCAN's places in the smaller cell, in Å, of the atoms near the change, at the minimum and then at the saddle, where like atoms are paired by nearness. The saddle needn't lie beside the minimum, so the arrows needn't show a single hop, and an atom's periodic image may be nearer to the guest than the place that is shown.", "unit_cell_ang": [[3.183, 0.0, 0.0], [-1.591, 2.757, 0.0], [0.0, 0.0, 5.183]], "supercell_ang": [[0.0, 0.0, -10.367], [9.549, -5.513, 0.0], [-9.549, -5.513, 0.0]], "atoms": ["Fe 0.00 0.00 0.00 → -0.51 0.97 -0.54", "Ga -1.67 0.96 -1.57 → -1.79 0.87 -2.42", "N -1.60 0.92 0.52 → -1.58 0.93 0.92", "N -3.23 1.87 -2.09 → -3.31 1.91 -2.18", "N -1.60 -0.93 -2.07 → -1.58 -0.99 -2.15", "N 0.00 1.85 -2.07 → 0.05 1.84 -2.14", "N 1.60 0.93 0.51 → 1.53 0.92 0.52", "N 0.00 -1.85 0.51 → -0.01 -1.83 0.54", "N -1.60 0.92 -4.64 → -1.62 0.91 -4.50", "Ga 0.00 2.01 1.31 → 0.08 1.97 1.48", "Ga 1.74 -1.01 1.31 → 1.59 -0.94 1.17", "Ga -1.74 -1.01 1.31 → -1.61 -0.98 1.27", "Ga 1.67 0.97 -1.57 → 1.76 0.88 -1.50", "Ga 0.00 -1.93 -1.57 → 0.02 -1.86 -1.42", "Ga -3.21 1.85 -4.05 → -3.36 1.94 -4.17", "Ga -1.60 -0.93 -4.04 → -1.58 -1.08 -4.14", "Ga 0.00 1.85 -4.04 → 0.09 1.88 -4.13", "N 1.60 -0.92 -2.07 → 1.62 -0.94 -2.07", "Ga 0.00 3.69 -1.43 → 0.01 3.70 -1.42", "N 0.00 3.73 0.53 → 0.01 3.67 0.56", "Ga -3.19 3.69 -1.43 → -3.18 3.68 -1.42", "Ga -4.79 0.92 -1.43 → -4.80 0.91 -1.42", "Ga -3.20 -1.85 -1.43 → -3.18 -1.85 -1.41", "Ga -3.22 1.86 1.18 → -3.22 1.86 1.23"]}, "run_times": ["r²SCAN single point, in the DFT code, 2 runs (97 atoms): 17 to 28 s each on 16 vCPUs (AMD EPYC).", "HSE06 single point, in the DFT code, 2 runs (97 atoms): 183 to 219 s each on 16 vCPUs (AMD EPYC).", "RPA+ single point on r²SCAN's orbitals, in the DFT code, 2 runs (97 atoms): 2,521 to 2,549 s each on 32 vCPUs (AMD EPYC).", "RPA+ single point on HSE06's orbitals, in the DFT code, 2 runs (97 atoms): 4,137 to 4,185 s each on 60 vCPUs (Intel Xeon)."]}